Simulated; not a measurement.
{"formula": "Ho4Ni13C4", "space_group": "Cmmm", "property": "electric field gradients and quadrupole couplings", "method": {"name": "r²SCAN", "program": "our DFT code", "known_error": "In our tests on 74 crystals, 83 quadrupole couplings of various elements lay typically 10% from the measured ones, and within 25% four times in five, though small ones can be far off."}, "notes": ["The gradients are for atoms at rest. Vzz is the tensor's principal value of largest size. A coupling is the size of eQVzz/h, for the isotope's tabulated quadrupole moment Q (Stone, IAEA, INDC(NDS)-0833, 2021). A site's number counts its element's sites in the structure's order.", "In our tests on five metals of lanthanides with 4f in the core, each relaxed in both codes, our DFT code's and VASP's gradients at atoms other than the lanthanide and Pt differed by up to a quarter, and small ones and their asymmetries by more.", "Any hyperfine field from the 4f moments of Ho is left out.", "The remaining notes are on the crystal's structure and ground state.", "Ho is calculated as trivalent, with its 4f electrons held in the core, so their moment and levels are left out. Its PAW file is pslibrary's, regenerated with an added f projector that was set by agreement with VASP."], "caution": "Some of these results are doubtful; see the notes after them.", "structure": {"cell": {"a": 11.608, "b": 11.856, "c": 3.82}, "sites": [["Ho", "4g", 0.1524, 0, 0], ["Ho", "4i", 0, 0.3125, 0], ["Ni", "2c", 0.5, 0, 0.5], ["Ni", "4e", 0.25, 0.25, 0], ["Ni", "4g", 0.377, 0, 0], ["Ni", "8q", 0.1075, 0.1773, 0.5], ["Ni", "8q", 0.1823, 0.3919, 0.5], ["C", "4f", 0.25, 0.25, 0.5], ["C", "4j", 0, 0.0572, 0.5]], "relaxed_in": "r²SCAN", "starting_structure": "a calculated one from the Materials Project"}, "values": {"sites": {"Ho1": {"Vzz_1e21_V_per_m2": null}, "Ho2": {"Vzz_1e21_V_per_m2": null}, "Ni1": {"Vzz_1e21_V_per_m2": -2.89, "asymmetry": 0.18, "Vzz_axis": "along a", "isotope": "61Ni", "quadrupole_coupling_size_MHz": 11.3, "highest_NQR_line_MHz": 5.68}, "Ni2": {"Vzz_1e21_V_per_m2": -1.92, "asymmetry": 0.43, "Vzz_axis": "at 90° to its shortest bond (to C)", "isotope": "61Ni", "quadrupole_coupling_size_MHz": 7.53, "highest_NQR_line_MHz": 3.88}, "Ni3": {"Vzz_1e21_V_per_m2": -3.78, "asymmetry": 0.77, "Vzz_axis": "along c", "isotope": "61Ni", "quadrupole_coupling_size_MHz": 14.8, "highest_NQR_line_MHz": 8.1}, "Ni4": {"Vzz_1e21_V_per_m2": -2.3, "asymmetry": 0.85, "Vzz_axis": "towards a neighbouring C", "isotope": "61Ni", "quadrupole_coupling_size_MHz": 9.01, "highest_NQR_line_MHz": 5.02}, "Ni5": {"Vzz_1e21_V_per_m2": -0.75, "asymmetry": 0.13, "Vzz_axis": "at 50° to its shortest bond (to C)", "isotope": "61Ni", "quadrupole_coupling_size_MHz": 2.92, "highest_NQR_line_MHz": 1.47}, "C1": {"Vzz_1e21_V_per_m2": 0.17, "asymmetry": 0.58}, "C2": {"Vzz_1e21_V_per_m2": -2.45, "asymmetry": 0.72}}}, "ground_state": {"method": "r²SCAN", "program": "our DFT code", "energy_above_hull_meV_per_atom": 0, "magnetic_order_without_4f_moments": "none"}, "notes_on_the_results": {"notes": ["In 10²¹ V/m², Vzz comes out as +2.87 (asymmetry 0.54) at Ho1 and +1.98 (asymmetry 0.17) at Ho2. That isn't given as a value, since the 4f electrons are frozen as a round shell, which leaves out their own gradient.", "By Löwdin's projections, Ni1's d orbitals hold 8.85 electrons, and dxy + dx²−y² − (dxz + dyz)/2 − dz² is +0.11, with z along the axis of Vzz; Ni3's d orbitals hold 8.87 electrons, and dxy + dx²−y² − (dxz + dyz)/2 − dz² is +0.14, with z along the axis of Vzz; Ni4's d orbitals hold 8.81 electrons, and dxy + dx²−y² − (dxz + dyz)/2 − dz² is +0.34, with z along the axis of Vzz. These counts move charge from anions to cations, so they compare only between sites with like neighbours, and to about 0.03 electron. A positive imbalance makes Vzz more positive, but uneven p orbitals, which aren't counted, often outweigh it.", "The gradient at Ni1, Ni2, Ni3, Ni4 and Ni5 is less sure than the known error says. In our repeats of gradients over 0.3 × 10²¹ V/m² that passed our other checks, our DFT code's and VASP's sizes differed by over a quarter at 17 of 48 sites of Ni and 12 of 44 of Ir, against 4% of all others.", "At C1 and C2, a coarser mesh of k-points may change the gradient by up to a quarter, or by 0.04 × 10²¹ V/m² where it is small.", "Where the asymmetry is near 1, Vzz's sign and axis say little."]}, "run_times": {"this_property": ["Our DFT code, r²SCAN single point with electric field gradients, 2 runs (21 atoms): 38 s (324 k-points) and 77 s (704 k-points) on 16 vCPUs (AMD EPYC).", "Our DFT code, r²SCAN single point (21 atoms, 324 k-points): 42 s on 16 vCPUs (AMD EPYC).", "Together these used 42 vCPU-minutes."]}}